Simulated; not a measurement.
{"formula": "Pd2CuZn6", "space_group": "P6/mmm", "property": "relaxed structure and formation energy", "method": {"name": "r²SCAN", "program": "dft", "known_error": "On alloys and other crystals with few anions or none in our tests, it missed measured formation enthalpies by 0.05 eV per atom and volumes by 1.5% on average. Its competing phases and elements may have used any of our builds. Put on one zero, their energies agreed within 0.13 meV per atom in nine of ten, but about one magnetic run in fifty ended in another state."}, "notes": ["A learned potential took the relaxation's first steps, and DFT finished it. No distortion of lower symmetry was looked for, except any that an order of spins or orbitals brings, so the crystal may be unstable against one.", "The hull is built from a list of measured and predicted phases of these elements, in the same method. Most of those were relaxed by a learned potential and then loosely by DFT, which in a few left the potential's cell as it was.", "In our tests the cohesive energies of 22 transition metals missed by 0.4 eV per atom on average, and a compound carries its elements' errors in proportion.", "The states at the Fermi level are averaged over about 0.1 eV.", "The formation energy is relative to fcc Pd (ferromagnetic in r²SCAN, unlike the real metal; the moments lower that metal by about 10 meV per Pd atom), fcc Cu and hcp Zn.", "Our list of phases has no other structure of this formula, so none was compared."], "structure": {"cell": {"a": 7.272, "c": 2.695}, "sites": [["Pd", "2c", "1/3", "2/3", 0], ["Cu", "1a", 0, 0, 0], ["Zn", "6k", 0.3324, 0, 0.5]], "relaxed_in": "r²SCAN", "before_relaxation": {"source": "a calculated one from the Alexandria database", "space_group": "P6/mmm", "cell": {"a": 7.408, "c": 2.721}, "sites": [["Pd", "2c", "1/3", "2/3", 0], ["Cu", "1a", 0, 0, 0], ["Zn", "6k", 0.333, 0, 0.5]]}}, "values": {"formation_energy_eV_per_atom": -0.249, "energy_above_hull_meV_per_atom": 94, "cohesive_energy_eV_per_atom": 2.57, "band_gap_eV": 0.0, "states_at_fermi_level_per_eV_per_atom": 0.32, "unenhanced_sommerfeld_coefficient_mJ_per_K2_per_mol_of_atoms": 0.76, "density_g_per_cm3": 9.0, "volume_Å3_per_atom": 13.71, "magnetic_order": "none", "dimensions_of_bonding": 3, "is_polar": false, "nearest_neighbours_Å": {"Zn–Zn": 2.42, "Cu–Cu": 2.69, "Pd–Pd": 2.69}, "neighbours": {"Pd": "2 Pd at 2.69 Å and 12 Zn at 2.78 Å", "Cu": "2 Cu at 2.69 Å and 12 Zn at 2.77 Å", "Zn": "5 Zn (2 at 2.42, 1 at 2.44 and 2 at 2.69 Å), 2 Cu at 2.77 Å and 4 Pd at 2.78 Å"}, "lowest_mixture_of_other_formulas": [{"formula": "PdZn3", "space_group": "I4/mmm", "share_of_atoms": 0.533, "formation_energy_eV_per_atom": -0.376, "structure_is_from": "the Materials Project"}, {"formula": "Cu5Zn8", "space_group": "I-43m", "share_of_atoms": 0.289, "formation_energy_eV_per_atom": -0.126, "structure_is_from": "the Materials Project"}, {"formula": "PdZn", "space_group": "P4/mmm", "share_of_atoms": 0.178, "formation_energy_eV_per_atom": -0.596, "structure_is_from": "the Materials Project"}], "energy_above_that_mixture_meV_per_atom": 94}, "notes_on_the_results": {"notes": ["No lower state came from starting with parallel spins."]}, "run_times": {"relaxation_and_ground_state": ["The learned potential PET-MAD, first guess at the structure, which DFT may not use (9 atoms): 20 s on 4 vCPUs (AMD EPYC).", "r²SCAN single point, 5 runs (9 atoms): from 6 s (325 k-points, light settings) to 14 s (882 k-points) on 4 vCPUs (AMD EPYC), summing to 47 s.", "r²SCAN relaxation (9 atoms, 350 k-points, 5 steps): 11 s on 4 vCPUs (AMD EPYC).", "r²SCAN relaxation (9 atoms, 882 k-points, 4 steps): 6 s on 16 vCPUs (AMD EPYC).", "r²SCAN single point with band energies (9 atoms, 540 k-points, bands at 168 k-points): 10 s on 16 vCPUs (AMD EPYC).", "Together these used 9.5 vCPU-minutes."]}}